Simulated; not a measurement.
{"formula": "V3Ge", "space_group": "P4/mmm", "property": "plasma frequency and Fermi velocity", "method": {"name": "r²SCAN", "program": "The DFT code and BoltzTraP2 26.3.1", "known_error": "In our tests on 28 metals, its plasma frequencies missed the measured ones by 13% in the median and were mostly too high, most of all in the magnets Fe and FeSn, at 1.7 and 2.6 times the measured."}, "notes": ["BoltzTraP2 interpolated the bands from 450 irreducible k-points. The sums over the Fermi surface are at 300 K, without spin–orbit coupling. The plasma frequency is Drude's, unscreened. All electrons are taken to have one mean free path λ, which isn't calculated. Correlations that make electrons heavier are left out.", "These are the figures of the magnetic order that is given, and can change much with that order.", "The remaining notes are on the crystal's structure and ground state.", "r²SCAN can give a metal moments that are too large, or that the real one lacks, and can choose the wrong order."], "caution": "The crystal's structure or ground state is in some doubt; see the notes after the results.", "structure": {"cell": {"a": 4.032, "c": 3.304}, "sites": [["V", "1a", 0, 0, 0], ["V", "2e", 0, 0.5, 0.5], ["Ge", "1c", 0.5, 0.5, 0]], "relaxed_in": "r²SCAN", "starting_structure": "a calculated one from the Alexandria database"}, "values": {"plasma_frequency_eV": 3.22, "rms_fermi_velocity_1e5_m_per_s": 2.29, "resistivity_times_mean_free_path_1e-16_ohm_m2": 12.6, "lowest_plasma_frequency_eV": 3.2, "highest_plasma_frequency_eV": 3.26, "resistivity_times_mean_free_path_along_best_axis_1e-16_ohm_m2": 12.6, "resistivity_times_mean_free_path_along_worst_axis_1e-16_ohm_m2": 12.6}, "ground_state": {"method": "r²SCAN", "program": "dft", "energy_above_hull_meV_per_atom": 80, "magnetic_order": "antiferromagnetic"}, "notes_on_the_results": {"notes": ["The plasma frequency is 3.20 eV in the ab plane and 3.26 along c, with a root mean square of 3.22. On their own k-mesh, these sums have 1.02 states per eV and atom at the Fermi level.", "The remaining notes are on the crystal's structure and ground state.", "The crystal lies 80 meV per atom above another structure of this formula, a measured one (COD 1538974) in space group Pm-3n."]}, "run_times": {"this_property": ["r²SCAN single point with band energies, 5 runs (8 atoms, 1,960 k-points, spin-polarised): from 16 s to 30 s (both of those: bands at 320 k-points) on 16 vCPUs (AMD EPYC), summing to 1.9 min.", "BoltzTraP2, band interpolation and Boltzmann transport, 3 runs (8 atoms): from 4 s (14 bands, 75 irreducible k-points) to 5 s (16 bands, 450 irreducible k-points) on 4 vCPUs (Intel Xeon), summing to 13 s.", "Together these used 32 vCPU-minutes."]}}